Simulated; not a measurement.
{"series": "Permittivity and gap: anatase TiO₂ with 1 La for Ti in 16 formula units, made neutral, in the lowest arrangement found, stress-free", "what_changes": "what makes it neutral", "about": "These values are gathered from the members' own records, and the series may have further members that aren't given here. A pair of members is compared in the methods that have both. The methods disagree on it if two put it in opposite orders, each by more than any stated margin, and it's otherwise too close to tell if one is within that margin. Signs are counted likewise. A percentage is null where the mean size is within the margin. Agreement between methods doesn't show that they're right.", "quantities": [{"quantity": "1000 over the mean static permittivity"}, {"quantity": "the permittivity between fields of ±1 MV/cm along the most polarisable axis", "methods_and_checks": ["DFT in VASP at 0 K, in small ordered cells, from structures that the learned potential PET-MAD proposed. Each functional has its own relaxations. Of the checks against measurements that bear on such cells, r²SCAN+rVV10 passed none and missed 1, as the members' records say. A doped cell is one arrangement in one shape of cell, either of which can decide the sign of a change."], "agreement": {"margin": 2.6, "all methods": {"on_each_pair's_order": {"agree": 17, "disagree": 5, "too_close_to_tell": 6}}}}, {"quantity": "the gap, in eV", "methods_and_checks": ["DFT in VASP at 0 K, in small ordered cells, from structures that the learned potential PET-MAD proposed. Each functional has its own relaxations, but for the hybrids and any G₀W₀, which are on the r²SCAN+rVV10 structures. Of the checks against measurements that bear on such cells, HSE06 passed 1 and missed none, as the members' records say. A doped cell is one arrangement in one shape of cell, either of which can decide the sign of a change."], "agreement": {"margin": 0.02, "all methods": {"on_each_pair's_order": {"agree": 13, "disagree": 7, "too_close_to_tell": 8}}}}]}